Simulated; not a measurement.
{"property": "core-level binding energies and their shifts (XPS)", "surface": "hydroxylated hexagonal La₂O₃(0001), with 10.0 OH per nm²", "species": "What this step leaves on the surface.", "step": "Co-reactant's ligand exchange, on hydroxylated hexagonal La₂O₃(0001), with 10.0 OH per nm²: first Zr(NEtMe)₄ binds at O–H and loses NEtMe as HNEtMe; and in this step H₂O replaces the grafted group's NEtMe with OH, releasing HNEtMe", "equation": "O–Zr(NEtMe)₃* + H₂O → O–Zr(NEtMe)₂(OH)* + HNEtMe", "notation": "A star marks what is bound to the surface. The atoms before a grafted atom count the surface's hydrogens that its ligands have taken, and it may be bonded to more. NEtMe is ethylmethylamido.", "molecules": ["Zr(NEtMe)₄, tetrakis(ethylmethylamido)zirconium (TEMAZ)", "H₂O, water", "HNEtMe, ethylmethylamine"], "structure_from": "r²SCAN+rVV10 in our DFT code relaxed it, after a search with a learned potential. Nothing here shows that the step occurs, and the product may have lower forms.", "series": ["Core levels after a step on several surfaces: first Zr(NEtMe)₄ binds at X–H and loses NEtMe as HNEtMe; and in this step H₂O replaces the grafted group's NEtMe with OH, releasing HNEtMe, changing the surface", "Core levels after a step on hydroxylated hexagonal La₂O₃(0001), with 10.0 OH per nm²: first M(NEtMe)₄ binds at O–H and loses NEtMe as HNEtMe; and in this step H₂O replaces the grafted group's NEtMe with OH, releasing HNEtMe, changing the central atom M", "Core levels after a step on hydroxylated hexagonal La₂O₃(0001), with 10.0 OH per nm²: first ZrL₄ binds at O–H and loses L as HL; and in this step H₂O replaces the grafted group's L with OH, releasing HL, changing the ligand L"], "slab": "The slab was cut from the bulk crystal, with 2 layers of five planes, of which the lowest is held. Water was split on it, at places that were sought with the learned potential PET-MAD and ranked in r²SCAN+rVV10. Its top layer is an oxyhydroxide, with one OH in twelve buried. Its back is bare and relaxed. Here its cell has 61 O, 36 La, 28 H, Zr, 6 C and 2 N in all, on 1.20 nm², which makes 0.83 of the added species per nm². The ending has many forms. This is the lowest that a search found in this cell, and an adsorbate may bring about a lower one. The clean face is metastable, as a rearranged form of a slab of 108 atoms lies about 0.2 eV lower in r²SCAN+rVV10.", "definition": "A binding energy is the energy that takes one electron out of that atom's core shell, with the other electrons relaxed and the nuclei held, as in the main line of an X-ray photoelectron spectrum (XPS). It counts from the clean face's vacuum level, with the substrate's own lines held where they are on the clean face, as spectra are aligned in practice. A measured spectrum counts from the sample's Fermi level, and so lies several eV lower, so it's the distances between the lines here, the substrate's included, that compare with one. A shift is this line less the other, so that a positive one is a higher binding energy. Its initial-state part is the change in the depth of the shell's Kohn–Sham level without a hole, and its final-state part is the rest, which is negative where the hole is better screened. Satellites, multiplets and vibrations are left out.", "method": "Plane-wave PAW DFT in VASP 6.6.1, in r²SCAN, HSE06 and PBEsol, all on that one structure, with a cutoff of 450 eV, real-space projectors, Gaussian smearing of 0.05 eV, the Γ point, and the Coulomb kernel cut off across the vacuum. The PAW files are O, La, H, Zr_sv, C and N_GW. Each energy is the difference of two self-consistent total energies, with and without the hole (ΔSCF). The hole is spherical and has no spin, and the rest of the core is frozen. The runs have no spin. The electron leaves the slab. Our own classical correction turns the thin slab, with a hole in every cell, into a thick solid with one hole. It treats the hole as a charge in a layered dielectric (after Komsa and Pasquarello, Phys. Rev. Lett. 110, 095505, 2013), whose permittivity is the slab's own answer to a field in r²SCAN. With a hole the bands' fillings are held, with few or no empty bands, so VASP's warnings of too few bands and of their order are expected. The energy is minimised until a step gains under 3 meV, or for at most 16 steps (twice, if those still gain over 30), in PBEsol from the ground state's orbitals, and then in each other functional from the last one's. That aims at the state which grows out of the ground state, though where the hole pulls an empty level down, electrons can drift into it. Charges are Bader's, from critic2, and count the hole's own. They're only a rough guide to a shift, since a hole makes its atom's basin swell, and the border between two atoms of one element moves easily. So a species' gain of Bader electrons overstates what the hole draws from the slab, most of all where its atom is bonded to the surface. A bond here is a distance within about 0.4 Å of the sum of two covalent radii.", "scale": "The calculation gives only differences, so each functional is made to match one measured line of each element, which no shift depends on: Zr 3d5/2 at 178.8 eV from the Fermi level in zirconium (as given by the X-Ray Data Booklet), with HSE06 made to match r²SCAN on ZrCl4 gas instead; O 1s at 539.9 eV in H2O gas (as given by Ozaki et al., 2016); N 1s at 405.52 eV in NH3 gas (as given by Jana and Herbert, 2023); C 1s at 290.84 eV in CH4 gas (as given by Wang and Chong, 2025). ", "known_errors": "Our lab check was on OH, water and small molecules on oxides, half of them on TiO₂. r²SCAN missed 14 measured shifts between two lines of one element in one sample by 0.30 eV on average, or 11% of their mean size (HSE06 by 0.31 eV and PBEsol by 0.29 eV), and by 1.1 at most, and had the right sign in 14 of the 14 of 0.2 eV or more. It missed 4 distances between lines of unlike elements by 0.34 eV on average, or 0.16% (HSE06 by 0.26 eV and PBEsol by 0.53 eV), and by 0.5 at most. That met our own marks. It had no case like this one, with such a species on this sort of substrate, so these values' errors may be larger. A transition metal's own line in a compound is less sure: r²SCAN missed 6 measured shifts of Ti, Cr, Fe and Co between gases by 0.45 eV on average, or 18% (HSE06 by 0.30 eV). The scale of Zr is set in a metallic crystal, and carries over to other materials less well. On such scales r²SCAN's binding energies of gases were off from measurements by -0.1 to +0.1 eV for Sn, -1.2 to -0.3 eV for Ti, -1.1 to -0.3 eV for Cr, +0.3 to +0.4 eV for Fe and +0.2 to +0.9 eV for Co (at most 0.3%), and no other element was tested. A distance between such a line and another element's has that error too, and shifts between like compounds should be surer. On the molecules by which we chose the PAW files, r²SCAN's shifts differed on average from those of all-electron PySCF, whose whole core relaxes, by 0.05 eV for Zr (2%; 4 molecules; 0.05 eV in the final-state part alone), 0.03 eV for O (2%; 8 molecules; 0.05 eV in the final-state part alone), 0.04 eV for N (1%; 8 molecules; 0.02 eV in the final-state part alone) and 0.05 eV for C (1%; 10 molecules; 0.03 eV in the final-state part alone). In tests on a few insulators and semiconductors, a line moved by 0.03 eV on average and 0.16 at most with the holes twice as far apart, at the same coverage (21 holes, in PBEsol); by 0.03 eV on average and 0.10 at most with a thicker slab (9 holes, in PBEsol); by 0.01 eV on average and 0.08 at most with a finer k-mesh (15 holes, in PBEsol); by 0.03 eV on average and 0.13 at most with a cutoff of 600 eV and exact projectors (9 holes, in r²SCAN). Between our thin slabs of one compound, the distance of the substrate's own lines from each other varies by up to about 0.4 eV (0.7 in SrTiO₃). No shift of a surface species from a free molecule was checked against measurements, and such a one also has the error of the face's vacuum level. The lines are for this coverage, and include the field of the species in the other cells. In three PBEsol tests outside metals, a quarter of the coverage moved a line by 0.14 to 0.37 eV, or 14 to 27% of the species' change to the vacuum level. A line also depends on its structure: bonds 0.02 Å shorter moved one molecule's Hf 4f by 0.22 eV.", "not_calculated": "La's line, which charge transfer splits in two.", "substrate": {"about": "Its own lines are of a hole on one atom near the clean slab's middle, which is only 6 Å under its outermost atoms, moved by their initial-state shifts to the mean of that element's atoms there.", "doubt": "The energy of the hole in O was slow to settle, so such a line, and the shifts from it, are less sure.", "binding_energy_eV": {"O 1s": {"r²SCAN": 532.08, "HSE06": 532.0, "PBEsol": 532.34}}, "standard_deviation_of_those_atoms'_levels_in_r²SCAN_eV": {"O": 0.11}, "electronic_permittivity_in_the_slab's_middle_in_r²SCAN": 4.2, "change_of_the_vacuum_level_from_the_clean_face's_in_r²SCAN_eV": 0.54}, "lines": [{"line": "Zr 3d5/2", "atom": "Zr1", "which_is": "Zr in C6H17N2OZr, bonded to 2 N and O, and to 2 O of the surface", "atoms_like_it_with_itself": 1, "bond_lengths_ang": {"N": [2.11, 2.15], "O": [2.12], "surface O": [1.91, 2.19]}, "height_over_the_clean_face's_outermost_heavy_atom_ang": 1.3, "doubt": "Its energy was slow to settle, as La₂O₃'s is without a hole too, and so is a little less sure.", "binding_energy_eV": {"r²SCAN": 184.42, "HSE06": 184.44, "PBEsol": 184.08}, "shifts": [{"from": "free Zr(NEtMe)4's Zr bonded to 4 N", "eV": {"r²SCAN": -0.73, "HSE06": -0.71, "PBEsol": -0.79}, "initial-state_part_in_r²SCAN_eV": -0.17, "final-state_part_in_r²SCAN_eV": -0.56}], "in_r²SCAN": {"bader_charge_without_and_with_the_hole_e": [2.49, 2.47], "species'_gain_of_bader_electrons_with_the_hole": 0.39, "correction_for_the_hole's_images_already_included_eV": 3.39}}, {"line": "O 1s", "atom": "O2", "which_is": "O in C6H17N2OZr, bonded to H and Zr, and to La of the surface", "atoms_like_it_with_itself": 1, "bond_lengths_ang": {"H": [0.96], "Zr": [2.12], "surface La": [2.63]}, "hydrogen_bonds": ["accepted from O, 1.92 Å from the H"], "height_over_the_clean_face's_outermost_heavy_atom_ang": 0.7, "doubt": "Its energy was slow to settle, as La₂O₃'s is without a hole too, and so is a little less sure.", "binding_energy_eV": {"r²SCAN": 535.05, "HSE06": 535.03, "PBEsol": 535.05}, "shifts": [{"from": "the substrate's own line", "eV": {"r²SCAN": 2.97, "HSE06": 3.03, "PBEsol": 2.71}, "initial-state_part_in_r²SCAN_eV": 1.57, "final-state_part_in_r²SCAN_eV": 1.4}, {"from": "free H2O's O bonded to 2 H", "eV": {"r²SCAN": -4.85, "HSE06": -4.87, "PBEsol": -4.85}, "initial-state_part_in_r²SCAN_eV": -1.55, "final-state_part_in_r²SCAN_eV": -3.3}], "in_r²SCAN": {"bader_charge_without_and_with_the_hole_e": [-1.33, -0.82], "species'_gain_of_bader_electrons_with_the_hole": 0.17, "correction_for_the_hole's_images_already_included_eV": 3.28}}, {"line": "N 1s", "atom": "N3", "which_is": "N in C6H17N2OZr, bonded to 2 C and Zr", "atoms_like_it_with_itself": 2, "bond_lengths_ang": {"C": [1.45, 1.45], "Zr": [2.11]}, "height_over_the_clean_face's_outermost_heavy_atom_ang": 2.9, "doubt": "Its energy was slow to settle, as La₂O₃'s is without a hole too, and so is a little less sure.", "binding_energy_eV": {"r²SCAN": 401.1, "HSE06": 401.14, "PBEsol": 401.24}, "shifts": [{"from": "free Zr(NEtMe)4's N bonded to 2 C and Zr", "eV": {"r²SCAN": -1.55, "HSE06": -1.54, "PBEsol": -1.59}, "initial-state_part_in_r²SCAN_eV": -0.88, "final-state_part_in_r²SCAN_eV": -0.67}], "in_r²SCAN": {"bader_charge_without_and_with_the_hole_e": [-1.31, -1.21], "species'_gain_of_bader_electrons_with_the_hole": 0.19, "range_of_the_like_atoms'_initial-state_shifts_from_this_one_eV": [0.0, 0.08], "correction_for_the_hole's_images_already_included_eV": 3.53}}, {"line": "C 1s", "atom": "C4", "which_is": "C in C6H17N2OZr, bonded to 3 H and N", "atoms_like_it_with_itself": 2, "bond_lengths_ang": {"H": [1.09, 1.1, 1.1], "N": [1.45]}, "height_over_the_clean_face's_outermost_heavy_atom_ang": 4.3, "doubt": "Its energy was slow to settle, as La₂O₃'s is without a hole too, and so is a little less sure.", "binding_energy_eV": {"r²SCAN": 289.25, "HSE06": 289.28, "PBEsol": 289.19}, "shifts": [{"from": "free Zr(NEtMe)4's C bonded to 3 H and N (the mean of 4 such atoms, at 290.77 eV in r²SCAN, which lie from 290.72 to 290.89)", "eV": {"r²SCAN": -1.52, "HSE06": -1.52, "PBEsol": -1.55}, "initial-state_part_in_r²SCAN_eV": -0.92, "final-state_part_in_r²SCAN_eV": -0.6}], "in_r²SCAN": {"bader_charge_without_and_with_the_hole_e": [0.42, -0.74], "species'_gain_of_bader_electrons_with_the_hole": 0.16, "range_of_the_like_atoms'_initial-state_shifts_from_this_one_eV": [0.0, 0.28], "correction_for_the_hole's_images_already_included_eV": 3.71}}, {"line": "C 1s", "atom": "C5", "which_is": "C in C6H17N2OZr, bonded to 2 H, N and C", "atoms_like_it_with_itself": 2, "bond_lengths_ang": {"H": [1.1, 1.11], "N": [1.45], "C": [1.53]}, "height_over_the_clean_face's_outermost_heavy_atom_ang": 2.6, "doubt": "Its energy was slow to settle, as La₂O₃'s is without a hole too, and so is a little less sure.", "binding_energy_eV": {"r²SCAN": 289.47, "HSE06": 289.52, "PBEsol": 289.44}, "shifts": [{"from": "free Zr(NEtMe)4's C bonded to 2 H, N and C", "eV": {"r²SCAN": -1.31, "HSE06": -1.3, "PBEsol": -1.36}, "initial-state_part_in_r²SCAN_eV": -0.44, "final-state_part_in_r²SCAN_eV": -0.87}], "in_r²SCAN": {"bader_charge_without_and_with_the_hole_e": [0.4, -0.71], "species'_gain_of_bader_electrons_with_the_hole": 0.13, "range_of_the_like_atoms'_initial-state_shifts_from_this_one_eV": [0.0, 0.16], "correction_for_the_hole's_images_already_included_eV": 3.52}}, {"line": "C 1s", "atom": "C6", "which_is": "C in C6H17N2OZr, bonded to 3 H and C", "atoms_like_it_with_itself": 2, "bond_lengths_ang": {"H": [1.09, 1.09, 1.09], "C": [1.53]}, "height_over_the_clean_face's_outermost_heavy_atom_ang": 4.0, "doubt": "Its energy was slow to settle, as La₂O₃'s is without a hole too, and so is a little less sure.", "binding_energy_eV": {"r²SCAN": 288.93, "HSE06": 288.97, "PBEsol": 288.91}, "shifts": [{"from": "free Zr(NEtMe)4's C bonded to 3 H and C", "eV": {"r²SCAN": -1.16, "HSE06": -1.13, "PBEsol": -1.18}, "initial-state_part_in_r²SCAN_eV": -0.41, "final-state_part_in_r²SCAN_eV": -0.75}], "in_r²SCAN": {"bader_charge_without_and_with_the_hole_e": [-0.01, -1.06], "species'_gain_of_bader_electrons_with_the_hole": 0.12, "correction_for_the_hole's_images_already_included_eV": 3.7}}, {"line": "O 1s", "atom": "O7", "which_is": "surface O bonded to H and 2 La, and to Zr of the species", "atoms_like_it_with_itself": 1, "bond_lengths_ang": {"H": [0.96], "La": [2.62, 2.7], "species Zr": [2.19]}, "height_over_the_clean_face's_outermost_heavy_atom_ang": 0.2, "doubt": "Its energy was slow to settle, as La₂O₃'s is without a hole too, and so is a little less sure.", "binding_energy_eV": {"r²SCAN": 534.93, "HSE06": 534.94, "PBEsol": 534.9}, "shifts": [{"from": "the substrate's own line", "eV": {"r²SCAN": 2.85, "HSE06": 2.93, "PBEsol": 2.57}, "initial-state_part_in_r²SCAN_eV": 1.62, "final-state_part_in_r²SCAN_eV": 1.23}], "in_r²SCAN": {"bader_charge_without_and_with_the_hole_e": [-1.36, -0.86], "correction_for_the_hole's_images_already_included_eV": 3.23}}, {"line": "O 1s", "atom": "O8", "which_is": "surface O bonded to 3 La, and to Zr of the species", "atoms_like_it_with_itself": 1, "bond_lengths_ang": {"La": [2.57, 2.65, 2.69], "species Zr": [1.91]}, "height_over_the_clean_face's_outermost_heavy_atom_ang": -0.3, "doubt": "Its energy was slow to settle, as La₂O₃'s is without a hole too, and so is a little less sure.", "binding_energy_eV": {"r²SCAN": 533.16, "HSE06": 533.12, "PBEsol": 533.31}, "shifts": [{"from": "the substrate's own line", "eV": {"r²SCAN": 1.08, "HSE06": 1.12, "PBEsol": 0.97}, "initial-state_part_in_r²SCAN_eV": 0.84, "final-state_part_in_r²SCAN_eV": 0.24}], "in_r²SCAN": {"bader_charge_without_and_with_the_hole_e": [-1.28, -0.8], "correction_for_the_hole's_images_already_included_eV": 3.24}}, {"line": "O 1s", "atom": "O9", "which_is": "surface O bonded to H and 2 La", "atoms_like_it_with_itself": 1, "bond_lengths_ang": {"H": [0.97], "La": [2.45, 2.5]}, "hydrogen_bonds": ["donated to O, 1.92 Å from the H"], "height_over_the_clean_face's_outermost_heavy_atom_ang": 0.1, "doubt": "Its energy was slow to settle, as La₂O₃'s is without a hole too, and so is a little less sure.", "binding_energy_eV": {"r²SCAN": 533.47, "HSE06": 533.43, "PBEsol": 533.54}, "shifts": [{"from": "the substrate's own line", "eV": {"r²SCAN": 1.39, "HSE06": 1.43, "PBEsol": 1.2}, "initial-state_part_in_r²SCAN_eV": 0.21, "final-state_part_in_r²SCAN_eV": 1.18}], "in_r²SCAN": {"bader_charge_without_and_with_the_hole_e": [-1.37, -0.84], "correction_for_the_hole's_images_already_included_eV": 3.16}}, {"line": "O 1s", "atom": "O10", "which_is": "surface O bonded to H and 2 La", "atoms_like_it_with_itself": 1, "bond_lengths_ang": {"H": [0.96], "La": [2.46, 2.48]}, "height_over_the_clean_face's_outermost_heavy_atom_ang": 0.1, "doubt": "Its energy was slow to settle, as La₂O₃'s is without a hole too, and so is a little less sure.", "binding_energy_eV": {"r²SCAN": 534.4, "HSE06": 534.36, "PBEsol": 534.4}, "shifts": [{"from": "the substrate's own line", "eV": {"r²SCAN": 2.31, "HSE06": 2.36, "PBEsol": 2.06}, "initial-state_part_in_r²SCAN_eV": 0.91, "final-state_part_in_r²SCAN_eV": 1.4}], "in_r²SCAN": {"bader_charge_without_and_with_the_hole_e": [-1.36, -0.85], "correction_for_the_hole's_images_already_included_eV": 3.17}}, {"line": "O 1s", "atom": "O11", "which_is": "surface O bonded to 5 La", "atoms_like_it_with_itself": 1, "bond_lengths_ang": {"La": [2.42, 2.55, 2.62, 2.77, 2.93]}, "height_over_the_clean_face's_outermost_heavy_atom_ang": -3.3, "doubt": "Its energy was slow to settle, as La₂O₃'s is without a hole too, and so is a little less sure.", "binding_energy_eV": {"r²SCAN": 531.66, "HSE06": 531.57, "PBEsol": 531.9}, "shifts": [{"from": "the substrate's own line", "eV": {"r²SCAN": -0.43, "HSE06": -0.44, "PBEsol": -0.44}, "initial-state_part_in_r²SCAN_eV": -0.28, "final-state_part_in_r²SCAN_eV": -0.15}], "in_r²SCAN": {"bader_charge_without_and_with_the_hole_e": [-1.4, -0.85], "correction_for_the_hole's_images_already_included_eV": 2.97}}], "agreement_of_the_functionals": {"shifts_whose_sign_they_agree_on": 12, "shifts_whose_sign_they_disagree_on": 0, "their_mean_span": "0.14 eV, or 7% of the shifts' mean size"}, "clean_face's_top_atoms'_binding_energies_in_r²SCAN_eV": ["O bonded to H and 2 La, 0.0 Å deep: 534.17", "O bonded to H and 3 La, 0.3 Å deep: 534.66", "O bonded to 4 La, 2.4 Å deep: 532.16", "O bonded to 6 La, 3.3 Å deep: 531.82", "O bonded to 5 La, 3.2 Å deep: 531.90"], "structure": {"about": "In Å, with z along the outward normal. The atoms with lines are numbered, and the rest of the species and the slab's nearest atoms follow.", "cell_ang": [[11.786, 0.0, 0.0], [-5.893, 10.207, 0.0], [0.0, 0.0, 27.0]], "atoms": ["Zr1 0.00 0.00 0.00", "O2 -0.37 -2.01 -0.60", "N3 -1.38 -0.07 1.59", "C4 -1.22 0.37 2.96", "C5 -2.70 -0.60 1.34", "C6 2.63 1.92 2.70", "O7 1.87 -0.20 -1.14", "O8 -0.92 0.57 -1.57", "O9 2.04 -3.31 -1.22", "O10 -1.02 -5.66 -1.22", "O11 -5.30 0.21 -4.63", "C -3.81 0.45 1.27", "H -3.57 1.21 0.52", "H -3.94 0.96 2.22", "H -4.77 0.00 1.00", "H -2.97 -1.35 2.11", "H -2.68 -1.16 0.39", "H -1.90 1.20 3.23", "H -0.20 0.72 3.13", "H -1.42 -0.45 3.68", "C 2.36 2.00 1.20", "N 1.00 1.72 0.81", "C 0.12 2.83 1.13", "H 3.68 2.16 2.93", "H 2.42 0.92 3.08", "H 2.01 2.63 3.26", "H 3.04 1.29 0.71", "H 2.67 3.01 0.85", "H 0.44 3.76 0.61", "H 0.07 3.07 2.20", "H -0.91 2.61 0.82", "H -0.70 -2.76 -0.10", "H 2.66 0.27 -0.85", "H -1.13 -6.12 -0.39", "H 1.36 -2.81 -0.74", "H -3.38 -0.32 -1.23", "H 2.65 2.61 -1.17", "H -0.55 3.00 -1.32", "H -3.18 -3.01 -0.73", "H -7.47 -3.18 -0.87", "La -6.98 -0.65 -6.16", "La 2.88 -1.79 -2.95", "La 0.93 -5.06 -2.61", "La -2.76 -5.16 -2.91", "La -6.86 1.68 -3.25", "La 0.94 1.30 -3.18", "La -5.09 -1.92 -3.12", "La -1.39 -1.61 -2.99", "H 3.05 -5.72 -0.67", "La -2.76 1.99 -2.94", "O -0.40 3.15 -2.26", "O 2.47 -3.87 -3.87", "La -3.12 -0.58 -6.15", "O -3.60 -0.19 -2.16", "O -3.19 -3.03 -1.69", "O -6.88 -3.09 -1.63"]}, "run_times": ["the ground state of a slab in VASP, in PBEsol and then r²SCAN and then HSE06, with its answer to a field (134 atoms): 4,410 s on 16 vCPUs (Intel Xeon).", "a core hole of a slab in VASP, in PBEsol and then r²SCAN and then HSE06, 11 runs (134 atoms): 2,146 to 4,469 s each on 16 vCPUs (AMD EPYC, Intel Xeon)."]}